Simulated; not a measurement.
{"formula": "Ti2MnIr2CuGa2", "space_group": "P-4m2", "property": "magnetocrystalline anisotropy and orbital moments", "method": {"name": "r²SCAN with spin–orbit coupling, in the projected form, by second variation, summed by tetrahedra", "program": "dft", "known_error": "On 20 ferromagnetic metals in our tests, given their measured structures and orders, it had the measured easy direction for 16 and the anisotropy constant within a factor of two for 10, but another order can reverse its sign. r²SCAN has no unique form for spins that can tilt. On 60 random magnets with small cells, in the DFT code but with smearing, older PAW data and coarser k-meshes, the spin–orbit part in its multicollinear form, which we trust less, differed from the projected form's by a median of 21%, and had the other sign for 6. In the projected form, second variation came within 10% of self-consistent runs for 56 of the 58 of those that had both."}, "notes": ["In the calculated order, spins are opposed in half of the Mn–Mn pairs at 4.10 Å and in all at 5.79 Å. The real crystal's pattern can be another.", "With so heavy an element, second variation can be a third off a self-consistent result.", "The anisotropy is for 0 K, and includes the dipolar energy. We haven't tested the orbital moments against measurements.", "An element's sites are numbered as they come in the structure.", "The remaining notes are on the crystal's structure and ground state.", "r²SCAN can give a metal moments that are too large, or that the real one lacks, and can choose the wrong order."], "values": {"anisotropy_constant_MJ_per_m3": -0.26, "anisotropy_energy_meV_per_magnetic_atom": -0.19, "easy_plane_at_right_angles_to": "c", "direction_is_clear_of_the_k_point_error": true, "orbital_moments_μB": {"spins along c": {"Ti": -0.006, "Mn": 0.056, "Ir2": 0.003, "Ga": 0.003}, "spins along b": {"Ti": -0.024, "Mn": 0.035, "Ir2": 0.03, "Ga": 0.0}}}, "structure": {"cell": {"a": 4.097, "c": 6.716}, "sites": [["Ti", "2g", 0, 0.5, 0.2572], ["Mn", "1a", 0, 0, 0], ["Ir", "1b", 0.5, 0.5, 0], ["Ir", "1d", 0, 0, 0.5], ["Cu", "1c", 0.5, 0.5, 0.5], ["Ga", "2g", 0, 0.5, 0.7455]], "relaxed_in": "r²SCAN", "starting_structure": "a calculated one from the Open Quantum Materials Database"}, "ground_state": {"method": "r²SCAN", "program": "dft", "energy_above_hull_meV_per_atom": 54, "magnetic_order": "antiferromagnetic"}, "notes_on_the_results": {"notes": ["Spin–orbit coupling is added to the collinear state by second variation. In r²SCAN the spin moments within atomic spheres are Ti ±0.06 and 0.00; Mn ±3.45; Ir2 ±0.11 μB.", "The spins lie in the plane at right angles to c. Along c they cost 0.186 meV per magnetic atom more, so K = −0.264 MJ/m³, to within about 0.063 from the k-points and how they are summed. The order has less symmetry than the crystal, and this is for the domain whose spins are reversed by the shortest step along b and kept by that along a.", "In meV per magnetic atom, the energy along b less that along c is made of −0.316 from spin–orbit coupling in second variation with smearing, +0.088 from removing the smearing and +0.042 from the dipolar fields between the atoms (without a sample's shape). Half the change in each element's spin–orbit energy is Ti −0.010, Mn +0.121, Ir −0.386, Cu +0.017, Ga +0.008. That splits what two elements cause together equally between them, and would add up to the first part if second order were exact.", "Orbital moments are means over a site's atoms, projected on orthogonalised (Löwdin) atomic orbitals, in second variation, and positive where parallel to the atom's spin.", "The dipolar part is summed over the spin density of the run without spin–orbit coupling. It leaves out each atom's field on itself, taking an atom to be all the points that lie nearest to it.", "In its projected form, r²SCAN sees the spin density only along the direction that is being tested, so a tilt of the spins away from that direction has no exchange field.", "The finest k-mesh has 6,750 points. The directions' energies are summed on it by tetrahedra, which have no smearing but converge more slowly with the k-mesh. The density, the spin and orbital moments and the elements' shares have a Gaussian smearing of 0.1 eV. The PAW data and the cutoff, of 627 eV, are the defaults of the DFT code."]}, "run_times": {"this_property": ["r²SCAN single point (16 atoms, 250 k-points, spin-polarised): 81 s on 16 vCPUs (Intel Xeon).", "NumPy and SciPy, dipolar sum over the spin density: 7 s on 16 vCPUs (Intel Xeon).", "r²SCAN single point with force-theorem magnetic anisotropy, continued from the converged state, 2 runs (16 atoms, 250 k-points, spin-polarised): 9.6 min (2,000-point k-mesh for the non-self-consistent bands) and 19 min (6,750-point k-mesh for the non-self-consistent bands) on 16 vCPUs (Intel Xeon).", "Together these used 7.9 vCPU-hours."]}}